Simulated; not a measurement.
{"capacitor": "A film of polar (Pca2₁) Hf₀.₅Zr₀.₅O₂ (111), 8 cation planes thick, at the polar bulk's lattice, between Pt(111) electrodes", "model": "It's a periodic stack at 0 K, which starts as one domain with abrupt, coherent interfaces, though the search may move their outermost anions. One slab of the electrode joins the film's top to the next image's bottom, which shorts the capacitor. The cell's area is 45.3 Å², each plane has 4 of the film's cations, and the electrodes are strained onto it. The alloy is one ordered arrangement, with the same composition in every layer, so its gap can differ from a random alloy's. Unless a change is named, the film starts stoichiometric, with each face ending in a whole plane of O, one for each outermost cation. Its polar axis is at about 55° to its normal. Polarisation is counted from the cubic fluorite's, with every O kept between its two planes of cations.", "method": "Plane-wave PAW DFT in VASP 6.6.1 at 520 eV, with 4 irreducible k-points, Gaussian smearing of 0.15 eV and no spin. For each face the learned potential PET-MAD proposed structures, from a basin-hopping search of the registry and the outermost atoms' places, at one orientation of the electrode. Where it found several low ones, they were ranked by three DFT steps each, in a film of 4 cation planes whose middle was held as in the bulk. The whole stack's atoms and its third cell vector were then relaxed in r²SCAN+rVV10, with PET-MAD proposing the steps. Every other method is a single point on that structure. A barrier is the distance from the Fermi level to the film's band edge, extrapolated to its outermost cations along the straight line of the electrostatic potential at its middle's atoms, whose slope is the field. In a polar (001) fluorite that line is fitted with a tail from each face, which falls to 31% a plane, so its field is the one that the middle would have without the faces' distortions. r²SCAN+rVV10's edges are those of a crystal that repeats the film's middle, on a Γ-centred mesh and without spin–orbit coupling. Each other method's edges are those, moved by its difference from r²SCAN+rVV10 in the bulk. r²SCAN+rVV10, PBEsol, LDA and RPBE, whose gaps are too small, are each self-consistent in the whole stack, as is TASK, whose gap is wider. The values with HSE06's edges keep r²SCAN+rVV10's potential and Fermi level in the stack. The polarisation is the Berry phase of the crystal that repeats the middle, and the displacement field adds the electrons' response to the film's field, by PBEsol's optical permittivity. A layer's offset is null where it lacks a fifth or more of the bulk's anions. A contact is a pair within 1.2 times the sum of its covalent radii, and isn't a bond where anions lie between two metals.", "known_errors": "These ideal interfaces miss our marks against measured ones, which are rough, oxidised and full of defects. Our 52 barriers with HSE06's edges are a mean of 0.6 eV (28%) off, counting three that we couldn't calculate as wholly wrong, and their changes between electrodes 0.47 eV (94%), with 71% of signs right. In GaN the Fermi level always came out too near the valence band, by up to 1.2 eV. In our own tests, HSE06 in the whole stack differed from its edges alone by a mean of 0.15 eV, and by up to 0.7 (25%). An electrode twice as thick moved two stacks' barriers by up to 0.07 eV (3%), and Quantum ESPRESSO matched VASP's PBEsol barriers to a mean of 0.01 eV (under 1%). The barriers' changes on switching also miss our mark. Eight are a mean of 0.7 eV (130%) from measured ones, which is worse than guessing no change. SrRuO₃'s screening length on BaTiO₃ is 2.1 and 3.4 times two measured ones. An electrode twice as thick moved two stacks' changes by 0.05 eV (14 and 10%). Faces of nearly the same energy can have very different barriers, and the search can miss a lower one. Between HfO₂, Hf₀.₅Zr₀.₅O₂ and ZrO₂ on one electrode, beyond the usual shift between those films, 30% of the barriers differed by over 0.25 eV (14% of their mean), and the worst by 2.5 eV, which can reverse the change on switching. So such a difference may come from the face that was found, and not from the film or electrode.", "numerical_checks": "The relaxation took 9 DFT points, and left a largest force of 0.018 eV/Å. A single point with spin ended with no moment over 0.05 µB. A finer k-mesh moves PBEsol's barriers by up to 0.019 eV (0.5% of its gap), and the voltage across the film from -0.018 to -0.011 V.", "doubts": ["Some of these results are doubtful; see the notes after them."], "the_film's_bulk": {"lattice": "stress-free", "atoms_in_its_cell": 12, "that_cell's_r²SCAN+rVV10_edges_A": [5.245, 5.035, 5.057], "angles_deg": [90.0, 90.0, 90.0], "gaps_eV": {"r²SCAN+rVV10": 4.59, "PBEsol": 4.03, "LDA": 3.97, "RPBE": 4.14, "TASK": 5.33, "HSE06": 5.75}, "the_polar_phase's_r²SCAN+rVV10_polarisation_across_the_film_uC_per_cm2": 31.9, "its_PBEsol_optical_permittivity": 5.31}, "the_electrodes": {"crystal": "fcc Pt", "face": "Pt(111)", "r²SCAN+rVV10_bulk_a_b_c_A": [3.935, 3.935, 3.935], "principal_strains_to_fit_the_film_percent": [-0.5, -3.1], "atomic_planes": 5, "atoms_in_its_first_plane": {"Pt": 7}}, "on_switching": {"about": "The downward state is the upward one inverted. Each polarity has its own lowest interfaces, so these include any change in their bonding or registry, which a real electrode may not follow. The effective screening length is ε₀ times the barrier's change over the displacement field's, and is negative where that bonding outweighs the imperfect screening.", "either_electrode": {"electron_barrier_with_the_polarisation_pointing_away_less_towards_it_eV": {"r²SCAN+rVV10": 0.03, "PBEsol": 0.02, "LDA": 0.03, "RPBE": 0.02, "TASK": 0.05, "the_methods_agree_in_sign": "too close to tell", "PBEsol_on_a_finer_k-mesh": 0.01}, "r²SCAN+rVV10_effective_screening_length_A": 0.004}}, "polarised_upwards": {"outcome": "It stays polar, with 100% of the bulk's polarisation across its middle.", "between_the_outermost_cation_planes_A": 20.62, "barriers_at_the_bottom_and_top_eV": {"HSE06's edges on r²SCAN+rVV10's line-up": {"for_electrons": [2.85, 2.82], "for_holes": [2.9, 2.92]}, "r²SCAN+rVV10": {"for_electrons": [2.42, 2.4], "for_holes": [2.16, 2.19]}, "PBEsol": {"for_electrons": [2.11, 2.09], "for_holes": [1.91, 1.93]}, "LDA": {"for_electrons": [2.06, 2.04], "for_holes": [1.91, 1.93]}, "RPBE": {"for_electrons": [2.18, 2.16], "for_holes": [1.96, 1.98]}, "TASK": {"for_electrons": [2.89, 2.85], "for_holes": [2.42, 2.47]}, "PBEsol_on_a_finer_k-mesh": {"for_electrons": [2.12, 2.11], "for_holes": [1.9, 1.91]}}, "upward_field_in_the_film_MV_per_cm": {"r²SCAN+rVV10": -0.1, "PBEsol": -0.1, "LDA": -0.1, "RPBE": -0.1, "TASK": -0.2}, "r²SCAN+rVV10_in_the_middle": {"upward_polarisation_of_its_structure_at_no_field_uC_per_cm2": 31.8, "upward_displacement_field_uC_per_cm2": 31.8, "strain_across_the_film_percent": 0.0}, "r²SCAN+rVV10_cation_planes_from_the_bottom": {"height_A": [0.0, 2.94, 5.89, 8.84, 11.79, 14.74, 17.69, 20.62], "cations'_offset_above_their_layer's_anions_A": [0.13, 0.17, 0.17, 0.17, 0.17, 0.17, 0.17, 0.23], "that_offset_in_the_bulk_A": [0.17, 0.17, 0.17, 0.17, 0.17, 0.17, 0.17, 0.17], "states_at_the_Fermi_level_per_eV_and_cation": [0.028, 0.0018, 9.2e-05, 5.4e-06, 6e-06, 0.00012, 0.0023, 0.038], "nearest_phase_of_each_layer": ["polar upwards", "polar upwards", "polar upwards", "polar upwards", "polar upwards", "polar upwards", "polar upwards", "polar upwards, but distorted"], "cations'_mean_Bader_charge_e": [2.62, 2.67, 2.67, 2.67, 2.67, 2.67, 2.67, 2.58]}, "r²SCAN+rVV10_interfaces": {"bottom": {"outermost_cations_to_the_electrode's_first_plane_A": 3.01, "that_plane's_buckling_A": 0.18, "outermost_non-metals'_heights_beyond_those_cations_A": {"O": [0.46, 0.79, 0.89, 1.09]}, "contacts_from_the_film_to_the_electrode": [{"pair": "O–Pt", "per_nm2": 6.6, "shortest_and_mean_A": [2.02, 2.1]}, {"pair": "Hf–Pt", "per_nm2": 13.3, "shortest_and_mean_A": [3.04, 3.45]}, {"pair": "Zr–Pt", "per_nm2": 11.0, "shortest_and_mean_A": [3.08, 3.41]}], "Bader_charge_of_the_electrode's_nearer_half_e_per_nm2": 0.44, "outermost_non-metals'_mean_Bader_charges_e": {"O": -1.21}, "search": "Of 192 structures relaxed on PET-MAD, no other was distinct and low enough to try in DFT."}, "top": {"outermost_cations_to_the_electrode's_first_plane_A": 2.77, "that_plane's_buckling_A": 0.32, "outermost_non-metals'_heights_beyond_those_cations_A": {"O": [-0.26, 0.53, 0.77, 0.82]}, "contacts_from_the_film_to_the_electrode": [{"pair": "O–Pt", "per_nm2": 4.4, "shortest_and_mean_A": [2.07, 2.07]}, {"pair": "Hf–Pt", "per_nm2": 13.3, "shortest_and_mean_A": [2.87, 3.28]}, {"pair": "Zr–Pt", "per_nm2": 13.3, "shortest_and_mean_A": [2.88, 3.25]}], "Bader_charge_of_the_electrode's_nearer_half_e_per_nm2": -1.66, "outermost_non-metals'_mean_Bader_charges_e": {"O": -1.24}, "search": "PET-MAD relaxed 192 structures, and DFT tried 3. In J/m² over the chosen one they had 0.00, 0.00, 0.25 in r²SCAN+rVV10, roughly, and -0.01, 0.00, 0.18 on PET-MAD."}}, "r²SCAN+rVV10_structure": {"formula": "O64Hf16Zr16Pt35", "cell_A": [[-3.486, 6.227, 0.0], [-7.27, 0.0, 0.0], [-1.938, 1.402, 36.016]], "only_these_atoms_are_printed": "those from 0.7 Å inside the outermost cations' planes to 3.7 Å outside", "atoms_x_y_z_A": "Pt -8.34 4.08 -3.10; Pt -10.36 5.90 -3.08; Pt -5.74 4.96 -3.02; Pt -6.28 2.30 -3.01; Pt -1.67 1.38 -2.97; Pt -4.27 0.52 -2.93; Pt -3.69 3.20 -2.92; O -8.32 4.04 -1.09; O -1.50 1.14 -0.89; O -3.76 3.68 -0.79; O -6.06 0.71 -0.46; O -5.93 4.83 -0.26; Hf -3.97 5.72 -0.18; Zr -7.80 5.74 -0.02; Zr -5.60 2.70 0.02; Hf -2.10 2.76 0.17; O -3.84 1.53 0.54; O -8.93 3.03 20.04; O -5.26 1.08 20.37; Hf -3.36 1.82 20.48; Zr -7.13 1.84 20.64; Zr -8.44 5.06 20.69; Hf -5.00 5.14 20.69; O -6.64 3.90 21.15; O -3.08 5.43 21.40; O -1.67 0.93 21.44; Pt -3.84 2.62 23.19; Pt -7.88 6.19 23.32; Pt -5.89 4.35 23.41; Pt -8.50 3.52 23.42; Pt -6.43 1.74 23.43; Pt -3.21 5.29 23.47; Pt -1.82 0.89 23.50"}}, "notes_on_the_results": {"doubts": ["In this stack, the bottom electrode's planes 1 and 2, counted from the film, slid over the next by up to 0.7 Å, out of its crystal's stacking.", "In this stack, the top electrode's planes 1 and 2, counted from the film, slid over the next by up to 0.7 Å, out of its crystal's stacking."]}, "run_times": ["r²SCAN+rVV10 relaxation of the film's bulk crystal in VASP (12 atoms): 830 s on 32 vCPUs (AMD EPYC).", "r²SCAN+rVV10, PBEsol, LDA, RPBE, TASK band edges of the film's bulk crystal in VASP (12 atoms): 117 s on 32 vCPUs (AMD EPYC).", "HSE06 band edges of the film's bulk crystal in VASP (12 atoms): 3,415 s on 32 vCPUs (AMD EPYC).", "r²SCAN+rVV10 Berry phases and PBEsol optical permittivity of the film's bulk crystal in VASP (12 atoms): 938 s on 32 vCPUs (AMD EPYC).", "r²SCAN+rVV10 relaxation of an electrode's bulk crystal in VASP (4 atoms): 309 s on 16 vCPUs (AMD EPYC).", "search for an interface's structure with the learned potential PET-MAD, 2 runs (71 atoms): 346 to 408 s each on 32 vCPUs (AMD EPYC, Intel Xeon).", "first relaxation of a capacitor with the learned potential PET-MAD, 4 runs (83 to 131 atoms): 16 to 20 s each on 8 vCPUs (AMD EPYC).", "r²SCAN+rVV10 relaxation of a capacitor in VASP, with steps from PET-MAD, 5 runs (83 to 131 atoms): 1,013 to 6,361 s each on 32 vCPUs (AMD EPYC, Intel Xeon).", "r²SCAN+rVV10 single point of a capacitor in VASP, with Bader charges by critic2 (131 atoms): 2,210 s on 32 vCPUs (Intel Xeon).", "PBEsol, LDA, RPBE single points of a capacitor in VASP (131 atoms): 1,234 s on 32 vCPUs (AMD EPYC).", "PBEsol single point of a capacitor in VASP (131 atoms): 1,458 s on 32 vCPUs (Intel Xeon).", "r²SCAN+rVV10 single point of a capacitor with spin in VASP (131 atoms): 4,299 s on 32 vCPUs (Intel Xeon).", "TASK single point of a capacitor in VASP (131 atoms): 1,122 s on 32 vCPUs (AMD EPYC).", "r²SCAN+rVV10 band edges and Berry phase of a crystal that repeats the film's middle in VASP (12 atoms): 103 s on 32 vCPUs (Intel Xeon)."]}